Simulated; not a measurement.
{"material": "amorphous La₅₂Al₄₈ oxynitride with 29% N", "nominal_atomic_percent": {"Al": 20.78, "La": 22.51, "N": 16.45, "O": 40.26}, "how_its_cells_were_made": "The learned potential PET-MAD-S 1.6 cooled 6 melts of about 98 atoms (starting temperature 3400 to 4200 K) at 76 to 93 K/ps, with its pressure corrected to DFT's, to 45% of their starting temperature, and then to 300 K in a few ps. VASP, in r²SCAN+rVV10 without spin, then relaxed each glass's atoms and volume at 0 K. Springs kept the hot anions from pairing. So fast a quench leaves more disorder than a real glass has, and the composition may really crystallise or unmix.", "cell": "Number 2 of 6. One cell's values scatter about the glass's.", "atoms_in_the_cell": {"Al": 20, "La": 22, "N": 16, "O": 39}, "structure": {"method": "A learned potential's quench, last relaxed in r²SCAN+rVV10 by our DFT code.", "cubic_cell_side_angstrom": 11.354, "positions_angstrom": {"Al": [[4.25, 1.76, 5.01], [6.68, 7.74, 6.86], [7.77, 8.65, 1.58], [10.86, 4.08, 1.96], [9.67, 3.79, 7.13], [3.82, 4.24, 4.07], [3.51, 1.69, 1.98], [7.72, 2.03, 10.9], [6.49, 2.04, 2.14], [3.64, 5.29, 9.08], [4.54, 10.51, 6.86], [3.52, 3.7, 6.65], [5.36, 10.42, 1.97], [8.94, 1.61, 2.83], [0.81, 3.94, 9.04], [4.95, 3.56, 11.25], [3.99, 6.67, 6.14], [7.53, 11.0, 0.08], [9.89, 4.52, 10.44], [1.78, 5.71, 6.92]], "La": [[1.75, 6.78, 3.66], [1.88, 8.61, 8.44], [7.19, 10.36, 4.97], [10.65, 7.27, 0.57], [7.62, 5.21, 1.37], [5.34, 7.36, 3.35], [5.56, 7.83, 10.31], [2.32, 4.93, 0.75], [10.12, 10.37, 9.79], [10.71, 10.47, 2.75], [9.38, 6.83, 4.33], [7.14, 4.18, 5.2], [2.14, 9.44, 0.75], [6.81, 4.63, 8.91], [2.6, 10.23, 4.35], [4.28, 0.5, 10.47], [6.86, 1.17, 7.93], [9.83, 6.83, 8.1], [1.83, 0.84, 7.93], [0.8, 1.48, 0.28], [10.2, 0.37, 6.12], [0.91, 2.68, 4.43]], "N": [[4.99, 3.45, 5.33], [4.98, 0.08, 5.29], [10.43, 4.57, 8.67], [7.88, 3.26, 7.36], [3.23, 6.64, 7.82], [7.8, 1.14, 1.22], [11.32, 4.31, 0.2], [0.98, 8.91, 3.32], [10.61, 2.31, 2.46], [4.89, 5.33, 10.54], [8.97, 0.19, 4.03], [3.23, 2.54, 3.54], [2.9, 5.18, 5.48], [8.05, 0.51, 9.91], [3.44, 2.57, 0.34], [11.28, 10.57, 0.42]], "O": [[8.4, 3.62, 10.78], [7.13, 7.01, 8.41], [5.83, 10.36, 0.24], [8.35, 9.44, 0.13], [2.06, 4.97, 9.81], [0.73, 2.22, 9.43], [9.74, 5.43, 2.33], [1.56, 7.09, 1.12], [0.1, 10.59, 7.88], [9.06, 6.11, 10.68], [4.06, 9.33, 2.35], [0.75, 0.33, 4.64], [5.69, 9.18, 7.06], [8.1, 8.1, 5.86], [7.32, 6.05, 3.58], [11.08, 8.11, 9.65], [6.73, 9.57, 2.69], [2.83, 10.07, 6.85], [0.94, 4.61, 2.91], [3.55, 8.68, 10.26], [8.19, 11.08, 6.92], [4.45, 4.02, 8.12], [4.59, 0.3, 8.24], [9.38, 5.25, 6.07], [2.21, 11.21, 10.05], [6.64, 7.38, 1.1], [9.25, 8.27, 2.4], [2.92, 2.05, 6.22], [5.94, 3.52, 1.38], [1.7, 4.04, 7.47], [2.48, 0.29, 1.72], [10.71, 2.61, 6.32], [5.74, 6.52, 5.93], [3.93, 5.56, 2.86], [5.15, 0.84, 2.21], [7.6, 2.74, 3.34], [0.51, 6.91, 6.8], [3.56, 7.88, 4.88], [6.05, 2.5, 10.23]]}}, "density": {"method": "The volume that VASP's r²SCAN+rVV10 gave after the learned potential's quench.", "known_error": "It was 4% from the measured density (root mean square) in 45 oxide glasses and dense films.", "g_per_cm3": 5.04}, "thermal_conductivity": {"method": "Calculated by the harmonic theory of Allen and Feldman, in r²SCAN+rVV10 without spin, by our plane-wave PAW DFT code. That relaxed the cell's atoms again at its volume, to 0.003 eV/Å, and found its force constants by perturbation theory, at 500 eV and Γ. They were interpolated to 4×4×4 wavevectors, with the long-ranged forces of the Born charges. A mode's diffusivity sums its couplings to the others by the heat flux, and we gave that sum's delta function a Gaussian's standard deviation of 1.1 meV, which is four spacings of the lower half of the modes. The modes have Bose–Einstein statistics, and the structure is frozen at every temperature. Anharmonicity, the long free paths of sound waves, any electrons' heat and a film's interfaces are left out.", "known_error": "It usually reads low, and it failed its check on films. For about 55 bulk oxide glasses at room temperature, it gave a median 0.8 of the measured value, and 0.65 to 1.1 for eight in ten. About a quarter of those were measured as diffusivities, which we multiplied by our own heat capacities. For 19 oxide and nitride films the median was 0.8 too, but that range was 0.5 to 1.6, and it predicted the changes between one laboratory's films no better than assuming none. In–Zn and In–Ga–Zn oxides read 0.45 to 0.75, and no oxide of Hf or Zr could be checked. Other temperatures are nearly unchecked, and the cold values can be much lower still, as Si₃N₄'s was at 100 K.", "at_300_k_w_per_m_k": 0.744, "along_x_y_and_z_at_300_k_w_per_m_k": [0.754, 0.777, 0.702], "by_temperature_w_per_m_k": {"100 K": 0.383, "150 K": 0.522, "200 K": 0.622, "250 K": 0.694, "300 K": 0.744, "400 K": 0.807, "500 K": 0.842, "600 K": 0.863}}, "dielectric_response": {"method": "Perturbation theory in r²SCAN+rVV10 by our DFT code, on a shifted 2×2×2 mesh, with the ions' part from the harmonic modes at Γ. One soft mode can dominate that part in a cell.", "known_error": "These weren't themselves checked against measurements. In 356 oxide cells both constants were a median 2% above those of a method in VASP, whose static constant erred by about 25% against measured oxides. That one was 1.6 to 1.8 times too high for five of nine films with much La or Zr, and only 0.4 to 0.6 of the four highest measured constants, those of Nb₂O₅, SrTa₂O₆, LaLuO₃ and a bismuth borate.", "electronic_dielectric_constant": 4.26, "static_dielectric_constant": 23.2, "mean_born_charges_e": {"Al": 2.56, "La": 3.95, "N": -2.81, "O": -2.39}}, "run_times": ["r²SCAN+rVV10 relaxation, perturbation theory with a field and Allen–Feldman sums in our DFT code (97 atoms): 523 s on 16 vCPUs (AMD EPYC)."]}